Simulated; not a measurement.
{"formula": "CaFeSi2O6", "space_group": "C2/c", "property": "the electronic and static permittivities, Born charges and optical vibrations at Γ", "method": {"name": "the dielectric response, starting from the crystal as relaxed in r²SCANh", "program": "our DFT code", "run_in": "r²SCAN+U, with HSE06's ε∞", "as_run": ["A magnet's response isn't set up here in r²SCANh, and r²SCAN gave no gap of 0.3 eV or more, so the crystal was relaxed again in r²SCAN+U, with a U of 2.5 eV on Fe. Its cell is then 1.1% larger, and its gap on the k-mesh is 3.02 eV."], "in_general": "Perturbation theory gives the electronic permittivity and, except in most magnets, the Born charges. Where it can't take the ground state's functional, another stands in. Harmonic vibrations give the ions' part. Against measurements, r²SCAN's electronic permittivity was typically 5% off (HSE06's 2%), at worst 31% high or 66% low, and the top frequency 3%. Across 120 crystals, r²SCAN's static permittivity was typically 4% off below 20, and 21% above. Our DFT code gives the electrons' response and force constants. A repeat uses VASP. Our own scripts take slopes where runs give only forces or Berry phases, impose symmetry and sum rules, find the modes, and apply Gonze and Lee's formulas.", "caveats": ["Our DFT code calculated the vibrations at Γ and the Born charges in r²SCAN+U, from the forces and the Berry phases with atoms moved, for the relaxed crystal, in its magnetic order. Perturbation theory here doesn't take that functional with spin, so the electronic permittivity is HSE06's, on the same structure. In our tests HSE06's electronic permittivity was 5% below the measured one in MnO, and 7 to 25% below PBEsol+U's in four oxides."]}, "notes": ["Our DFT code calculated the vibrations at Γ and the Born charges in r²SCAN+U, from the forces and the Berry phases with atoms moved, for the relaxed crystal, in its magnetic order. Perturbation theory here doesn't take that functional with spin, so the electronic permittivity is HSE06's, on the same structure. In our tests HSE06's electronic permittivity was 5% below the measured one in MnO, and 7 to 25% below PBEsol+U's in four oxides."], "values": {"electronic_permittivity": "3.0 (in HSE06, on the structure from r²SCAN+U)", "static_permittivity": 9.1, "refractive_index": "1.733 (in HSE06, on the structure from r²SCAN+U)", "birefringence": "0.029 (in HSE06, on the structure from r²SCAN+U)", "lowest_optical_vibration_at_Γ_in_cm⁻¹": "106 (in r²SCAN+U)", "highest_vibration_at_Γ_without_the_longitudinal_shift_in_cm⁻¹": "1055 (in r²SCAN+U)", "highest_vibration_at_Γ_with_the_longitudinal_shift_in_cm⁻¹": 1133}, "structure": {"cell": {"a": 9.825, "b": 8.993, "c": 5.235, "beta": 104.58}, "sites": [["Ca", "4e", 0, 0.2001, 0.25], ["Fe", "4e", 0, 0.5904, 0.25], ["Si", "8f", 0.2117, 0.0929, 0.7667], ["O", "8f", 0.1201, 0.4088, 0.1541], ["O", "8f", 0.1359, 0.2467, 0.6765], ["O", "8f", 0.1498, 0.0197, 0.0069]], "relaxed_in": "r²SCANh", "starting_structure": "a measured one from the Crystallography Open Database"}, "notes_on_the_results": {"notes": ["A magnet's response isn't set up here in r²SCANh, and r²SCAN gave no gap of 0.3 eV or more, so the crystal was relaxed again in r²SCAN+U, with a U of 2.5 eV on Fe. Its cell is then 1.1% larger, and its gap on the k-mesh is 3.02 eV.", "Electronic permittivity ε∞, with the ions held: 2.98 along b, and from 2.96 to 3.06 in the plane of a and c, with a mean of 3.00. Well below the gap and above the vibrations, the mean gives a refractive index of 1.733, and the birefringence is 0.029.", "Born charges in e, as means over directions: Ca +2.46, Fe +2.30, Si +3.26, O1 −1.86 (principal values −2.33, −1.70 and −1.56), O2 −1.87 (principal values −2.56, −1.68 and −1.36), O3 −1.92 (principal values −2.84, −1.50 and −1.40).", "Static permittivity, with the ions free and the cell held: 7.90 along b, and from 7.71 to 11.7 in the plane of a and c, with a mean of 9.10. Of the 6.09 that the ions add to the mean, 1.22 comes from the vibration at 119 cm⁻¹ (kinetic energy 46% Ca, 39% O and 13% Fe), 0.75 from that at 293 cm⁻¹ (40% O, 37% Ca, 12% Si and 10% Fe) and 0.73 from that at 179 cm⁻¹ (40% Fe, 29% Ca and 27% O). The polar vibrations' mean frequency, weighted by what each adds and taken over inverse squares, is 197 cm⁻¹.", "Optical vibrations at Γ, without the longitudinal shift, run from 106 to 1055 cm⁻¹, and number 57. The lowest one's kinetic energy is 57% Ca, 15% O, 15% Si and 12% Fe, and the highest one's 57% O and 43% Si. With the field that a long polar wave brings, the highest frequency in any direction is 1133 cm⁻¹.", "For comparison, the crystal was relaxed again and calculated wholly in PBEsol, with a U of 3.5 eV on Fe. Its volume there is 0.4% smaller. That gives a mean electronic permittivity of 3.36 and a static one of 9.87, with the lowest vibration at 103 cm⁻¹."]}, "run_times": {"this_calculation": ["Our DFT code, r²SCAN single point (20 atoms, 48 k-points, spin-polarised): 31 s on 4 vCPUs (Intel Xeon).", "Our DFT code, r²SCAN single point, 2 runs (20 atoms, spin-polarised): 19 s (180 k-points) and 44 s (240 k-points) on 16 vCPUs.", "Our DFT code, r²SCAN relaxation (20 atoms, 90 k-points, spin-polarised, 9 steps): 2.0 min on 16 vCPUs (Intel Xeon).", "Our DFT code, r²SCAN+U single point, 4 runs (20 atoms, spin-polarised): from 34 s (24 k-points, light settings) to 55 s (48 k-points) on 4 vCPUs (Intel Xeon), summing to 3.0 min.", "Our DFT code, r²SCAN+U single point (20 atoms, 180 k-points, spin-polarised): 42 s on 16 vCPUs (Intel Xeon).", "Our DFT code, r²SCAN+U search for the lowest filling of the orbitals, 2 runs (20 atoms, 12 k-points, spin-polarised, light settings): 28 s to 2.2 min each on 4 vCPUs (Intel Xeon).", "Our DFT code, r²SCAN+U relaxation (20 atoms, 48 k-points, spin-polarised, 5 steps): 37 s on 16 vCPUs (AMD EPYC).", "Our DFT code, r²SCAN+U single point with band energies, 2 runs (20 atoms, 180 k-points, spin-polarised): 21 s (bands at 6 k-points) and 65 s (bands at 97 k-points) on 16 vCPUs.", "Our DFT code, r²SCAN+U finite-difference Γ-point phonons with their ground state (20 atoms, 48 k-points, spin-polarised): 14 min on 16 vCPUs (AMD EPYC).", "Our DFT code, r²SCAN+U single point with Berry-phase polarisation, 31 runs (20 atoms, 80 k-points, spin-polarised): 38 s to 3.6 min each on 16 vCPUs, summing to 46 min.", "Our DFT code, HSE06 single point (20 atoms, 12 k-points, spin-polarised): 1.8 min on 16 vCPUs (Intel Xeon).", "Our DFT code, HSE06 DFPT permittivity and Born charges with their ground state (20 atoms, 12 k-points, spin-polarised): 7.3 min on 16 vCPUs (Intel Xeon).", "Our DFT code, PBEsol+U single point, 4 runs (20 atoms, spin-polarised): from 11 s (30 k-points, light settings) to 79 s (48 k-points) on 4 vCPUs (Intel Xeon), summing to 2.5 min.", "Our DFT code, PBEsol+U single point (20 atoms, 180 k-points, spin-polarised): 16 s on 16 vCPUs (AMD EPYC).", "Our DFT code, PBEsol+U search for the lowest filling of the orbitals, 2 runs (20 atoms, 12 k-points, spin-polarised, light settings): 8 to 90 s each on 4 vCPUs (Intel Xeon).", "Our DFT code, PBEsol+U relaxation (20 atoms, 48 k-points, spin-polarised, 6 steps): 25 s on 16 vCPUs (AMD EPYC).", "Our DFT code, PBEsol+U single point with band energies, 2 runs (20 atoms, 180 k-points, spin-polarised): 18 s (bands at 14 k-points) and 22 s (bands at 98 k-points) on 16 vCPUs.", "Our DFT code, PBEsol+U DFPT Γ-point phonons, permittivity and Born charges with their ground state (20 atoms, 75 k-points, 144-point k-mesh for the field's response in a reduced basis, spin-polarised): 9.0 min on 16 vCPUs (AMD EPYC).", "Together these used 23 vCPU-hours."]}}